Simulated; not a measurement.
{"formula": "Eu2H3I", "space_group": "P-3m1", "property": "orbital make-up of the electronic states", "method": {"name": "r²SCAN, with Löwdin's projections of the states", "program": "our DFT code", "known_error": "In our tests on 61 crystals, our DFT code and VASP agreed within 0.05 eV on a centre and 1 point on a share nine times in ten, but another choice of orbitals often changes a share by 10 to 60% of itself, and typically moves a centre by 0.1 eV, or by 0.3 for an early metal's d and 0.7 for a metal's p."}, "notes": ["Our DFT code projects the states on free atoms' orbitals, made orthogonal by Löwdin's method, and our own script averages over energy, so counts and shares are approximate.", "A shell's centre is the mean energy of the middle 80% of its filled states, over all its element's atoms, and its marks are the means around their 10% and 90% points. Its count includes its share of the bonds, so a formally empty shell has one too.", "Energies are from the valence-band top, and states are counted down to −12 eV, or −17 for Eu 5d and I 5p. A shell may have gaps between its marks, so its centre is a mean and needn't be a level. Weight in a distant band can pull a mark far out, and the centre too.", "The shares of the highest filled and the lowest empty state are means over any states that are degenerate with them. Those within 0.3 eV can differ, since a flatter band nearby can outweigh that state.", "The rest of the states lies in shells that aren't named, such as most elements' outer s, or in no orbital, as between the atoms. Most metals' empty p shells aren't projected on, so their neighbours' counts and shares take in part of that weight.", "The d shell of Eu is wide enough to take in part of the neighbours' states, so its weight in the filled states can be too high.", "These states are calculated without spin–orbit coupling, which would split Eu 4f and I 5p.", "The remaining notes are on the crystal's structure and ground state.", "r²SCAN can make the volume of a compound of divalent Eu 5% too small.", "r²SCAN puts europium's filled 4f states too high, so the real gap may be much wider than r²SCAN's.", "r²SCAN can choose the wrong magnetic order, or give one to a crystal that really has none."], "caution": "The crystal's structure or ground state is in some doubt; see the notes after the results.", "values": {"filled_shells": {"Eu 5d": {"electrons_per_atom": 1.4, "centre_eV": -4.98, "lower_mark_eV": null, "upper_mark_eV": -2.8}, "Eu 4f": {"electrons_per_atom": 6.9, "centre_eV": -0.84, "lower_mark_eV": -0.9, "upper_mark_eV": -0.7}, "H 1s": {"electrons_per_atom": 1.1, "centre_eV": -4.82, "lower_mark_eV": -6.3, "upper_mark_eV": -3.5}, "I 5p": {"electrons_per_atom": 5.2, "centre_eV": -5.43, "lower_mark_eV": -6.6, "upper_mark_eV": -4.5}}, "shares_within_0.3_eV_of_the_valence_band_top_percent": {"Eu 4f": 65, "H 1s": 21, "Eu 5d": 12, "the rest": 2}, "shares_within_0.3_eV_of_the_conduction_band_bottom_percent": {"Eu 5d": 72, "Eu 4f": 8, "I 5p": 2, "H 1s": 1, "the rest": 17}, "shares_of_the_highest_filled_state_percent": {"Eu 4f": 62, "H 1s": 36, "I 5p": 1, "the rest": 2}, "shares_of_the_lowest_empty_state_percent": {"Eu 5d": 75, "Eu 4f": 10, "the rest": 15}, "other_spins_edge_below_the_valence_band_top_eV": 2.07, "other_spins_edge_above_the_conduction_band_bottom_eV": 0.6, "top_and_bottom_have_opposite_spins": false}, "structure": {"cell": {"a": 4.133, "c": 7.502}, "sites": [["Eu", "2d", "1/3", "2/3", 0.1777], ["H", "1a", 0, 0, 0], ["H", "2d", "1/3", "2/3", 0.8593], ["I", "1b", 0, 0, 0.5]], "relaxed_in": "r²SCAN", "starting_structure": "a calculated one, made by putting other elements into a structure from the Materials Project or the Crystallography Open Database and relaxing it with the learned potential PET-OMat"}, "ground_state": {"method": "r²SCAN", "program": "our DFT code", "energy_above_hull_meV_per_atom": 1, "magnetic_order": "ferromagnetic", "kind_of_order_is_decided_in_this_method": false}, "notes_on_the_results": {"notes": ["Part of Eu 5d lies far down, among the s bands, which pull its lower mark down to −8.8 eV, so that isn't given as a value.", "The remaining notes are on the crystal's structure and ground state.", "The magnetic order is undecided, since the lowest states are too close to rank with confidence.", "The gap depends on the order: in r²SCAN and on the same k-points, another state, with opposed spins and no net moment, has a gap that is 0.24 eV wider."]}, "run_times": {"this_property": ["Our DFT code, r²SCAN single point with density of states (6 atoms, 256 k-points, 2,048-point k-mesh for the density of states, spin-polarised): 16 s on 16 vCPUs (Intel Xeon)."]}}